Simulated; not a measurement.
{"formula": "Bi7O4(PO4)4", "space_group": "P-1", "property": "band gap and magnetic moments under pressure", "method": {"name": "r²SCAN, from cells of slightly less and more volume with the shape and atoms relaxed, at 0 K", "program": "dft", "known_error": "In our tests of r²SCAN on nine mostly stiff crystals without moments, the gap's dE/d ln V was on average 1.0 eV from the measured one and its dE/dP 7 meV per GPa, though a soft crystal's error per GPa can be many times that, and those tests say nothing of a magnet's slopes."}, "notes": ["The remaining notes are on the crystal's structure and ground state.", "The ground state's two gaps alone don't show whether spin–orbit coupling has inverted the bands.", "With spin–orbit coupling a gap in r²SCAN is usually too narrow, unless the bands are inverted, so it needn't be nearer the real one than the gap without.", "r²SCAN can choose the wrong magnetic order, or give one to a crystal that really has none."], "caution": "Some of these results are doubtful; see the notes after them.", "values": {"gap_slope_with_pressure_meV_per_GPa": -13.8, "gap_slope_with_log_volume_eV": 0.98, "least_direct_gap_slope_with_log_volume_eV": -0.39, "log_moment_slope_with_log_volume": null, "hydrostatic_bulk_modulus_GPa": 71.1}, "structure": {"cell": {"a": 6.948, "b": 7.644, "c": 9.188, "alpha": 106.5, "beta": 95.97, "gamma": 110.35}, "sites": [["Bi", "1a", 0, 0, 0], ["Bi", "2i", 0.1708, 0.6944, 0.66], ["Bi", "2i", 0.3424, 0.1351, 0.5078], ["Bi", "2i", 0.4443, 0.8019, 0.087], ["P", "2i", 0.0525, 0.271, 0.7526], ["P", "2i", 0.3504, 0.3968, 0.2557], ["O", "2i", 0.0663, 0.8109, 0.4208], ["O", "2i", 0.0951, 0.817, 0.1486], ["O", "2i", 0.1369, 0.2504, 0.2711], ["O", "2i", 0.1373, 0.4995, 0.8144], ["O", "2i", 0.2318, 0.1952, 0.7559], ["O", "2i", 0.302, 0.9261, 0.9194], ["O", "2i", 0.3471, 0.321, 0.0809], ["O", "2i", 0.3599, 0.6089, 0.3104], ["O", "2i", 0.463, 0.986, 0.6422], ["O", "2i", 0.4677, 0.6168, 0.6438]], "relaxed_in": "r²SCAN", "starting_structure": "a guess, made by putting other elements into another crystal's structure, and relaxing or resizing it with learned potentials"}, "ground_state": {"method": "r²SCAN", "program": "dft", "energy_above_hull_meV_per_atom": 20, "band_gap_eV": 0.43, "band_gap_with_spin_orbit_eV": 0.25, "magnetic_order": "ferromagnetic", "kind_of_order_is_decided_in_this_method": false}, "notes_on_the_results": {"notes": ["With 2% less and more volume (steps of 0.02 in ln V), and the shape and atoms relaxed, in the same magnetic order, the pressure changes by +1.53 and −1.31 GPa, which is a bulk modulus of 71.1 GPa. Each 1% of volume changes a by 0.25%, b by 0.35% and c by 0.33%, and the angles too.", "The r²SCAN gap changes by −18 meV when squeezed and by +21 meV when stretched, so dE/d ln V is 0.98 eV and dE/dP is −13.8 meV per GPa.", "The least direct gap changes by +7 meV when squeezed and by −8 meV when stretched, so its dE/d ln V is −0.39 eV and its dE/dP is 5.5 meV per GPa.", "The moments are too weak for a slope, at 0.036 μB per atom. From the squeezed cell to the stretched one, the integral of the spin density's size is 0.036, 0.036 and 0.036 μB per atom.", "A slope of under 1 eV in the volume is within the method's error, so even its sign is unsure.", "Spin–orbit coupling may invert the bands, and these values, which leave it out, could then be far off.", "The remaining notes are on the crystal's structure and ground state.", "The magnetic order is undecided, since a rougher run with opposed spins, which are slight within the atomic spheres, ended near or below parallel spins and wasn't followed up.", "In r²SCAN, a gap as narrow as this crystal's is often half the real one, or less."]}, "run_times": {"this_property": ["r²SCAN relaxation in a fixed cell, 11 runs (31 atoms, 100 k-points, spin-polarised): from 93 s (5 steps) to 2.6 min (7 steps) on 16 vCPUs (AMD EPYC), summing to 24 min.", "r²SCAN single point with band energies, 3 runs (31 atoms, 100 k-points, spin-polarised): from 61 s (bands at 81 k-points) to 72 s (bands at 80 k-points) on 16 vCPUs, summing to 3.4 min.", "Together these used 7.2 vCPU-hours."]}}